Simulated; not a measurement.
{"reaction": "BiH2(nPr) → BiH3 + propene", "what": "β-Hydride elimination from nPr in dihydrido(propyl)bismuth, in the gas", "ligands": {"nPr": "propyl"}, "about": "Each species is calculated as one uncharged molecule in vacuum, in its lowest form found, whatever its form in a real solid, liquid or vapour. Molecules are chosen to fill series, and some have never been made.", "series": ["β-Hydride elimination from nPr in MH2(nPr), in the gas", "β-Hydride elimination from X in BiH2X, in the gas"], "method": {"program": "The DFT code, in Gaussian basis sets, with all electrons and scalar relativity (X2C).", "structures": "Shapes, conformers and spins were searched with the learned potential OrbMol-v2. The lowest few of each spin were then relaxed in PBE0-D3(BJ), which also gave the harmonic vibrations. That used x2c-TZVPPall on C and H, and the energies' basis on other atoms.", "energies": "Single points on those structures, each with a search for lower electronic states, in x2c-TZVPPall (quadruple zeta from K on) with added diffuse functions, and with no counterpoise correction. Open shells are unrestricted, and so is a singlet where that lowers it. Each species has the spin that is lowest in ωB97M-V, which is the main method. ωB97M(2) is a double hybrid.", "CCSD(T)": "On restricted Hartree–Fock orbitals, in x2c-TZVPPall, plus MP2's change on going to x2c-QZVPPall with added diffuse functions. Hf to Hg instead have cc-pwCVTZ-PP and cc-pwCVQZ-PP, with core potentials. The valence is correlated, with any shells just under it, and the rest is frozen. It isn't extrapolated to a complete basis.", "thermal_terms": "An ideal gas at 1 bar, of rigid rotors with PBE0-D3(BJ)'s unscaled harmonic vibrations. The entropy of modes under about 100 cm⁻¹ is damped by Grimme's formula. Only one conformer counts, so entropies and free energies of floppy molecules are rough. All the methods share these terms, and the spin–orbit shift.", "charges_and_bond_orders": "Intrinsic charges and spin populations come from the DFT code's own form of intrinsic atomic orbitals, and bond orders are Wiberg–Mayer indices in similar orbitals.", "spin_orbit_coupling": "Its shift is that of self-consistent two-component PBE0, in a triple-zeta basis with spin–orbit core potentials on heavy atoms. A light degenerate radical has its first-order lowering instead, and a free F, Cl or Br atom has its hydride's shift plus that lowering (an atom's from the DFT code's built-in PBE atom)."}, "check_against_measurements": "This kind of step is unchecked, as the check had no such case. On 16 measured enthalpies of reductive elimination (of H2, CH4, SiH4 or a halogen, mostly from groups 13 and 14), ωB97M-V is off by a mean of 11 kJ/mol (3.7%), and passes the marks that were set beforehand.", "check_of_the_search": "Of 139 random reactions that were searched again, with 2.5 times the effort and other random starts, 0 of 263 species and 2 of 32 saddles came out over 4 kJ/mol lower. The largest fall in a barrier was 41 kJ/mol (13%). The reaction enthalpies moved by a mean of 0.1 kJ/mol (0.04%). That leaves out 1 whose repeat hadn't ended.", "products_less_reactants": {"enthalpy_at_298_K_kJ_per_mol": {"ωB97M-V": 87.1, "PBE0-D3(BJ)": 99.0, "r²SCAN-D4": 91.0, "ωB97M(2)": 92.4, "CCSD(T)": 90.0}, "agreement": "The 5 values agree on its sign. They span 12 kJ/mol, or 14% of ωB97M-V's.", "its_parts_kJ_per_mol": {"ωB97M-V electronic energy": 105.0, "spin–orbit shift": 0.8, "PBE0-D3(BJ) zero-point energy": -21.8, "heating to 298 K": 3.1}, "PBE0-D3(BJ)_entropy_at_298_K_J_per_mol_K": 151, "ωB97M-V_Gibbs_energy_at_1_bar_kJ_per_mol": {"298 K": 42, "500 K": 10, "700 K": -21}, "D3(BJ)_dispersion's_part_of_PBE0's_value_kJ_per_mol": 9.8}, "barrier": {"path": "One step, in the reactant's spin, in which a hydrogen moves from the ligand's β carbon to the centre, through a four-membered ring. No other mechanism was searched, and one may be faster.", "no_result": "In 48 tries the learned potential OrbMol-v2 found no saddle point that joins these reactants and products. That doesn't show that there is none."}, "species": [{"species": "BiH2(nPr)", "name": "dihydrido(propyl)bismuth", "formula": "C3H9Bi", "spin": "singlet", "starts_relaxed": {"by the learned potential": 32, "by DFT, until clearly higher": 3}, "in_PBE0-D3(BJ)": {"bonds_to_the_centre": [{"ligand": "H", "count": 2, "distances_Å": {"Bi–H": 1.79}, "bond_order": 0.97, "relaxed_force_constant_N_per_m": 194, "ligand's_intrinsic_charge_e": -0.11}, {"ligand": "nPr", "count": 1, "distances_Å": {"Bi–C": 2.261}, "bond_order": 0.95, "relaxed_force_constant_N_per_m": 173, "ligand's_intrinsic_charge_e": -0.18}], "angles_degrees": {"C–Bi–H": [92], "H–Bi–H": [90]}, "centre's_charge_e": {"intrinsic": 0.41, "Bader": 0.85}, "dipole_moment_D": 0.91, "highest_filled_level_eV": -6.94, "orbital_gap_eV": 6.41, "zero_point_energy_kJ_per_mol": 277.8, "entropy_at_298_K_J_per_mol_K": 354, "strongest_harmonic_infrared_bands_[cm⁻¹,km/mol]": [[1812, 474], [3039, 36], [3058, 30], [3115, 34], [3120, 48]], "atoms_Å": "Bi 0.000 0.000 0.000; H 1.670 0.303 -0.568; H -0.059 -1.511 -0.958; C 2.272 -2.801 2.874; C 1.820 -2.112 1.595; C 0.729 -1.089 1.843; H 2.667 -2.077 3.591; H 3.055 -3.536 2.676; H 1.440 -3.321 3.355; H 1.463 -2.860 0.880; H 2.676 -1.627 1.117; H 1.064 -0.307 2.530; H -0.159 -1.550 2.282"}}, {"species": "BiH3", "name": "bismuth trihydride", "formula": "H3Bi", "spin": "singlet", "starts_relaxed": {"by the learned potential": 16, "by DFT, until clearly higher": 3}, "in_PBE0-D3(BJ)": {"bonds_to_the_centre": [{"ligand": "H", "count": 3, "distances_Å": {"Bi–H": 1.785}, "bond_order": 0.99, "relaxed_force_constant_N_per_m": 199, "ligand's_intrinsic_charge_e": -0.1}], "angles_degrees": {"H–Bi–H": [90]}, "centre's_charge_e": {"intrinsic": 0.28, "Bader": 0.84}, "dipole_moment_D": 1.04, "highest_filled_level_eV": -7.7, "orbital_gap_eV": 7.14, "zero_point_energy_kJ_per_mol": 46.7, "entropy_at_298_K_J_per_mol_K": 241, "strongest_harmonic_infrared_bands_[cm⁻¹,km/mol]": [[755, 44], [775, 25], [1829, 207], [1839, 478]], "atoms_Å": "Bi 0.000 0.000 0.000; H 1.540 -0.833 -0.344; H 0.886 1.495 0.410; H 0.079 -0.530 1.702"}}, {"species": "propene", "name": "propene", "formula": "C3H6", "smiles": "C=CC", "spin": "singlet"}], "run_times": ["search over shapes, conformers and spins, with the learned potential OrbMol-v2, 3 runs (4 to 13 atoms): 15 to 42 s each on 4 vCPUs (AMD EPYC, Intel Xeon).", "PBE0-D3(BJ) relaxations and vibrations, in the DFT code (13 atoms): 221 s on 8 vCPUs (AMD EPYC).", "single points in four functionals, with PBE0's charges and bond orders, in the DFT code (13 atoms): 88 s on 8 vCPUs (AMD EPYC).", "PBE0-D3(BJ) relaxations and vibrations, in the DFT code, 2 runs (4 to 9 atoms): 12 to 51 s each on 4 vCPUs (AMD EPYC).", "single points in four functionals, with PBE0's charges and bond orders, in the DFT code, 2 runs (4 to 9 atoms): 17 to 27 s each on 4 vCPUs (AMD EPYC).", "PBE0 single points without and with spin–orbit coupling, in the DFT code, 3 runs (4 to 13 atoms): 3 to 13 s each on 4 vCPUs (AMD EPYC).", "CCSD(T) in a triple-zeta basis, and MP2 in a quadruple-zeta one, in the DFT code (13 atoms): 48 s on 16 vCPUs (AMD EPYC).", "CCSD(T) in a triple-zeta basis, and MP2 in a quadruple-zeta one, in the DFT code, 2 runs (4 to 9 atoms): 7 to 10 s each on 8 vCPUs (AMD EPYC).", "search for the saddle point, with the learned potential OrbMol-v2 (13 atoms): 216 s on 4 vCPUs (Intel Xeon)."]}